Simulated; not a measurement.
{"formula": "Fe2AuO", "space_group": "Ima2", "property": "Bader charges", "method": {"name": "r²SCAN, with Bader's analysis of the density", "program": "our DFT code", "known_error": "In our tests on over 100 crystals, our DFT code's and VASP's mean charges of an element differed by 0.01 e in the median, and by about 0.3 e at most, in perchlorates, where our DFT code's match a calculation with all the electrons."}, "notes": ["Sites are numbered by element in the order of the structure's list, and are given only where an element's atoms differ by 0.05 e or more.", "A Bader charge is not an oxidation state: in a salt it's usually smaller, and in an alloy it also counts how the atoms share the space.", "Our own script averages the atoms' charges, and gives any maximum of the density on a bond between two like atoms of a non-metal or metalloid to those atoms.", "Electrons between the atoms, as in an electride, count as an atom's unless the density has a maximum there.", "The values leave out spin–orbit coupling.", "The remaining notes are on the crystal's structure and ground state.", "r²SCAN can give a metal moments that are too large, or that the real one lacks, and can choose the wrong order.", "r²SCAN puts the magnetic metals Cr, Fe and Co too low in energy beside many of their compounds, so this crystal's energy above the hull may be too high."], "values": {"mean_charges_e": {"Fe": 1.02, "Au": -0.75, "O": -1.29}, "charges_of_unlike_sites_e": {"Fe1": 0.95, "Fe2": 1.09}, "mean_basin_volumes_Å3": {"Fe": 10.3, "Au": 22.6, "O": 10.2}}, "structure": {"cell": {"a": 5.675, "b": 9.415, "c": 4.007}, "sites": [["Fe", "4a", 0, 0, 0], ["Fe", "4b", 0.25, 0.1363, 0.4274], ["Au", "4b", 0.25, 0.6455, 0.9829], ["O", "4b", 0.25, 0.1463, 0.9282]], "relaxed_in": "r²SCAN", "starting_structure": "a calculated one from the Alexandria database"}, "ground_state": {"method": "r²SCAN", "program": "our DFT code", "energy_above_hull_meV_per_atom": 236, "magnetic_order": "ferromagnetic", "kind_of_order_is_decided_in_this_method": false}, "notes_on_the_results": {"notes": ["The remaining notes are on the crystal's structure and ground state.", "The crystal's relaxation began in space group I-42d with 8 atoms in the primitive cell, and didn't keep that symmetry."]}, "run_times": {"this_property": ["Our DFT code, r²SCAN single point with Bader charges (16 atoms, 360 k-points, spin-polarised): 4.0 min on 16 vCPUs (Intel Xeon)."]}}